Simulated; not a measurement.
{"formula": "Na3RuO4", "space_group": "C2/m", "property": "electric field gradients and quadrupole couplings", "method": {"name": "r²SCAN", "program": "dft", "known_error": "In our tests on 74 crystals, none a known magnet or with a U, 83 quadrupole couplings lay typically 10% from the measured ones, but small ones can be far off, and in four salts with nearly degenerate d orbitals Fe's Mössbauer splittings were mostly 1.6 to 3 times too large."}, "notes": ["The gradients are for atoms at rest. Vzz is the tensor's principal value of largest size. A coupling is the size of eQVzz/h, for the isotope's tabulated quadrupole moment Q (Stone, IAEA, INDC(NDS)-0833, 2021). A site's number counts its element's sites in the structure's order.", "The gradients are those of the magnetic state, whose order, uneven filling of the orbitals or slight distortion can give a site a gradient or an asymmetry that the structure's symmetry forbids. Where it makes a site's atoms differ, the largest is given. An NQR line leaves out the hyperfine field of that order, which would split it.", "The remaining notes are on the crystal's structure and ground state.", "r²SCAN can choose the wrong magnetic order, or give one to a crystal that really has none."], "caution": "Some of these results are doubtful; see the notes after them.", "structure": {"cell": {"a": 10.983, "b": 12.753, "c": 5.664, "beta": 109.78}, "sites": [["Na", "2a", 0, 0, 0], ["Na", "2b", 0, 0.5, 0], ["Na", "4f", 0.25, 0.25, 0.5], ["Na", "4g", 0, 0.242, 0], ["Na", "4h", 0, 0.1242, 0.5], ["Na", "8j", 0.2454, 0.3748, 0.0179], ["Ru", "4h", 0, 0.3724, 0.5], ["Ru", "4i", 0.245, 0, 0.4754], ["O", "4i", 0.155, 0, 0.7027], ["O", "4i", 0.3876, 0, 0.2995], ["O", "8j", 0.1021, 0.2728, 0.7234], ["O", "8j", 0.1216, 0.3887, 0.3117], ["O", "8j", 0.1456, 0.1075, 0.2689]], "relaxed_in": "r²SCAN", "starting_structure": "a calculated one from the Materials Project"}, "values": {"sites": {"Na1": {"Vzz_1e21_V_per_m2": 2.7, "asymmetry": 0.61, "Vzz_axis": "at 90° to its shortest bond (to O)", "isotope": "23Na", "quadrupole_coupling_size_MHz": 6.78, "highest_NQR_line_MHz": 3.6}, "Na2": {"Vzz_1e21_V_per_m2": -1.71, "asymmetry": 0.72, "Vzz_axis": "at 39° to its shortest bond (to O)", "isotope": "23Na", "quadrupole_coupling_size_MHz": 4.29, "highest_NQR_line_MHz": 2.32}, "Na3": {"Vzz_1e21_V_per_m2": -1.36, "asymmetry": 0.68, "Vzz_axis": "at 40° to its shortest bond (to O)", "isotope": "23Na", "quadrupole_coupling_size_MHz": 3.42, "highest_NQR_line_MHz": 1.84}, "Na4": {"Vzz_1e21_V_per_m2": -2.04, "asymmetry": 0.1, "Vzz_axis": "towards a neighbouring O", "isotope": "23Na", "quadrupole_coupling_size_MHz": 5.14, "highest_NQR_line_MHz": 2.57}, "Na5": {"Vzz_1e21_V_per_m2": 0.64, "asymmetry": 0.39, "Vzz_axis": "at 68° to its shortest bond (to O)", "isotope": "23Na", "quadrupole_coupling_size_MHz": 1.6, "highest_NQR_line_MHz": 0.822}, "Na6": {"Vzz_1e21_V_per_m2": -1.83, "asymmetry": 0.78, "Vzz_axis": "at 13° to its shortest bond (to O)", "isotope": "23Na", "quadrupole_coupling_size_MHz": 4.6, "highest_NQR_line_MHz": 2.52}, "Ru1": {"Vzz_1e21_V_per_m2": 2.83, "asymmetry": 0.9, "isotope": "101Ru", "quadrupole_coupling_size_MHz": 31.5, "highest_NQR_line_MHz": 8.47}, "Ru2": {"Vzz_1e21_V_per_m2": -2.12, "asymmetry": 0.78, "isotope": "101Ru", "quadrupole_coupling_size_MHz": 23.6, "highest_NQR_line_MHz": 6.48}, "O1": {"Vzz_1e21_V_per_m2": 8.38, "asymmetry": 0.01, "isotope": "17O", "quadrupole_coupling_size_MHz": 5.18, "highest_NQR_line_MHz": 1.56}, "O2": {"Vzz_1e21_V_per_m2": -2.75, "asymmetry": 0.21, "isotope": "17O", "quadrupole_coupling_size_MHz": 1.7, "highest_NQR_line_MHz": 0.506}, "O3": {"Vzz_1e21_V_per_m2": 8.03, "asymmetry": 0.13, "isotope": "17O", "quadrupole_coupling_size_MHz": 4.97, "highest_NQR_line_MHz": 1.49}, "O4": {"Vzz_1e21_V_per_m2": -6.73, "asymmetry": 0.71, "isotope": "17O", "quadrupole_coupling_size_MHz": 4.16, "highest_NQR_line_MHz": 1.16}, "O5": {"Vzz_1e21_V_per_m2": 8.21, "asymmetry": 0.21, "isotope": "17O", "quadrupole_coupling_size_MHz": 5.08, "highest_NQR_line_MHz": 1.51}}}, "ground_state": {"method": "r²SCAN", "program": "dft", "energy_above_hull_meV_per_atom": 0, "magnetic_order": "antiferromagnetic"}, "notes_on_the_results": {"notes": ["Where the asymmetry is near 1, Vzz's sign and axis say little.", "The remaining notes are on the crystal's structure and ground state.", "Without a U, the gap in r²SCAN of a compound with moments on an open d shell can be several times too narrow.", "The ground state leaves out spin–orbit coupling, which is strong on Ru, and can change or remove the moments, and with them the order and any gap."]}, "run_times": {"this_property": ["r²SCAN single point with electric field gradients (64 atoms, 54 k-points, spin-polarised): 1.7 min on 16 vCPUs (AMD EPYC)."]}}